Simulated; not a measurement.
{"formula": "CaPdPtIn", "space_group": "F-43m", "property": "optical response and colour of a metal", "method": {"name": "r²SCAN", "program": "dft", "known_error": "In our tests on 21 metals, its reflectance near 633 nm missed the measured one by 4 percentage points in the median, but by 19 to 28 in copper, TiN and AuAl₂, and in an earlier test by 38 in VN."}, "notes": ["The spectrum is that of independent particles, without local fields or spin–orbit coupling. The free electrons' damping isn't calculated, but taken as 0.1 eV. The transitions between bands are smeared by 0.1 eV, and their lifetimes, which would smooth peaks and dips, are left out.", "A reflectance is a flat surface's at normal incidence, and the colour is that of its mirror reflection in daylight. They and ε are means over polarisations. The film is free-standing and has that mean ε, and the sunlight is AM1.5G. The sphere is far smaller than the wavelength, and a value for a range is a mean over photon energy.", "The lowest plasmon is taken as the first energy at which ε₁ rises through zero with an ε₂ under 2, or under 5 if that zero is sharp. The strongest peak of energy loss can lie far higher. Over 8 eV ε₁ often grazes zero, so the plasmon can be many eV wide, and another zero could have counted. Its energy hasn't been tested against measurement."], "structure": {"cell": {"a": 6.715}, "sites": [["Ca", "4a", 0, 0, 0], ["Pd", "4c", 0.25, 0.25, 0.25], ["Pt", "4d", 0.75, 0.75, 0.75], ["In", "4b", 0.5, 0.5, 0.5]], "relaxed_in": "r²SCAN", "starting_structure": "a calculated one from the Alexandria database"}, "values": {"unscreened_plasma_energy_of_free_electrons_eV": 6.3, "lowest_plasmon_eV": 11.74, "interband_onset_eV": null, "reflectance_percent": {"450 nm": 44, "550 nm": 61, "633 nm": 72, "650 nm": 73}, "permittivity_at_633_nm": {"ε1": -10, "ε2": 7.8}, "interband_ε2": {"0.5 eV": 88, "0.75 eV": 61, "1 eV": 17, "1.25 eV": 11, "1.5 eV": 13, "2 eV": 7.0, "3 eV": 6.6, "5 eV": 4.5}, "plasmonic_quality_−ε1/ε2_at_633_nm": 1.3, "colour_CIELAB": {"L*": 83, "a*": 4, "b*": 17, "C*": 17}, "sunlight_absorbed_by_an_opaque_piece_percent": 28, "daylight_through_a_10_nm_film_percent": 47, "absorption_of_a_small_sphere_in_water_um2_per_um3": {"400 to 700 nm": 33, "700 to 1350 nm": 3.7}, "mean_interband_ε2_from_800_to_2500_nm": 34}, "ground_state": {"method": "r²SCAN", "program": "dft", "energy_above_hull_meV_per_atom": 116, "magnetic_order": "none"}, "notes_on_the_results": {"notes": ["The mean ε₁ first rises through zero at 3.78 eV, but with an ε₂ of 5.6 that is too damped to count as a plasmon. The lowest zero that is sharp, or has little loss, is the plasmon at 11.74 eV.", "Up to 8 eV, the mean ε₂ of the transitions between bands has local peaks of 87 at 0.5 eV, 6.6 at 5.4 eV and 6.0 at 7.3 eV. It is already over 1 at 0.3 eV, the lowest energy that is looked at, so no onset is given. A clear window, in which it stays under 1 just above the plasmon, is looked for only where the plasmon lies under 5 eV.", "Between 0.5 and 5 eV, a small sphere of it in water absorbs with its most prominent peak at 4.48 eV, where its cross-section for each volume is 69 μm² per μm³ and ε is −0.40 + 5.0i. The sphere's plasmon needs ε₁ near −3.5 and a small ε₂."]}, "run_times": {"this_property": ["r²SCAN single point with independent-particle optics (4 atoms, 9×9×9 k-mesh, 69 bands, k·p interpolation between the k-points): 62 s on 4 vCPUs (Intel Xeon)."]}}